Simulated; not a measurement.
{"formula": "InSnF3", "space_group": "Cm", "property": "large polarons", "method": {"name": "r²SCAN+rVV10, by Fröhlich's model and Feynman's solution of it, from the band masses, the Born charges and the vibrations at Γ, with the response to a field in r²SCAN", "program": "dft", "known_error": "In our tests on six simple semiconductors and halides, the electrons' coupling lay within 20% of the value that follows from measurements in five (listed by Devreese, arXiv:cond-mat/0004497) and was half of it in CuCl (whose measured phonon we took from memory), and holes, edges of d or f bands and compounds of Pb, Bi or Po weren't tested."}, "notes": ["Spin–orbit coupling is left out. Where an edge is made of the levels of In or Sn, other than s levels, it can change that carrier's mass severalfold, and the other values change with the mass.", "Masses are in electron masses, at the polar phonons' energy from each band edge, and α is the Fröhlich coupling. The model leaves out short-range forces, which can trap a carrier whatever its α.", "Here k is in the reciprocal vectors of the cell that is given.", "The remaining notes are on the crystal's structure and ground state.", "The gap of a halide in r²SCAN+rVV10 is typically 25 to 35% too narrow, by our tests."], "caution": "Some of these results are doubtful; see the notes after them.", "structure": {"cell": {"a": 8.89, "b": 4.154, "c": 6.189, "beta": 122.66}, "sites": [["In", "2a", 0, 0, 0], ["Sn", "2a", 0.4859, 0, 0.4767], ["F", "2a", 0.0701, 0, 0.64], ["F", "2a", 0.5484, 0, 0.8588], ["F", "2a", 0.7519, 0, 0.5947]], "relaxed_in": "r²SCAN+rVV10", "starting_structure": "a calculated one, made by putting other elements into a structure from the Materials Project or the Crystallography Open Database and relaxing it with the learned potential PET-OMat"}, "values": {"electron_frohlich_coupling": null, "electron_polaron_binding_meV": null, "electron_polaron_mass_m_e": null, "hole_frohlich_coupling": 3.21, "hole_polaron_binding_meV": 118, "hole_polaron_mass_m_e": 1.6, "mean_longitudinal_polar_phonon_meV": 35}, "ground_state": {"method": "r²SCAN+rVV10", "program": "dft", "energy_above_hull_meV_per_atom": 97, "magnetic_order": "none"}, "notes_on_the_results": {"notes": ["ε∞ is 4.31 and ε₀ is 20.1, and 1/ε∞ − 1/ε₀, as a mean over directions, is 0.174. The longitudinal polar modes that screen most lie between 18 and 57 meV. One mean stands for them only roughly.", "Electrons, at a point near k = (0.67, 0, 0.19): the conductivity mass is 0.58, and α uses ⟨√m⟩² = 0.61. Summed over the polar modes, α is 2.78, and with a mean phonon of 35 meV the length √(ħ/2mω) is 13.4 Å. The polaron is bound by 102 meV, and its mass is 1.1. None of these numbers for the electrons counts as a value, since in r²SCAN+rVV10 another valley at a point near k = (0.84, 0.44, −0.57), or a flat stretch of the band, lies within 0.05 eV of their edge, and the model leaves that out.", "Holes, at Γ: the conductivity mass is 0.71, and α uses ⟨√m⟩² = 0.80. Summed over the polar modes, α is 3.21, and with a mean phonon of 35 meV the length √(ħ/2mω) is 11.7 Å. The polaron is bound by 118 meV, and its mass is 1.6. With the band's anisotropy, the coupling is taken to add to the polaron's mass as α = 3.66 would in a round band. By direction and band, the masses run from about 0.46 to 2.6 or more, so one mass stands for them only roughly.", "The remaining notes are on the crystal's structure and ground state.", "The crystal's relaxation began in space group P1 with 5 atoms in the primitive cell, and ended within 0.03 Å of the higher symmetry of space group Cm."]}, "run_times": {"this_property": ["r²SCAN+rVV10 finite-difference Γ-point phonons with their ground state (5 atoms, 168 k-points): 52 s on 16 vCPUs (AMD EPYC).", "r²SCAN DFPT permittivity and Born charges with their ground state (5 atoms, 168 k-points, further k-points of its own for the field's response): 34 s on 4 vCPUs (Intel Xeon Platinum 8488C).", "r²SCAN+rVV10 single point with band energies (5 atoms, 90 k-points, bands at 393 k-points): 11 s on 16 vCPUs (Intel Xeon).", "r²SCAN+rVV10 single point with band energies, 3 runs (5 atoms, 90 k-points): from 9 s (bands at 1 k-point) to 24 s (bands at 189 k-points) on 4 vCPUs (Intel Xeon), summing to 44 s.", "Together these used 22 vCPU-minutes."]}}